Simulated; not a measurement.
{"formula": "NdAlO3", "space_group": "R-3c", "property": "the electronic and static permittivities, Born charges and optical vibrations at Γ", "method": {"name": "the dielectric response, starting from the crystal as relaxed in r²SCAN+D3", "program": "our DFT code", "run_in": "r²SCAN+D3", "as_run": ["Our DFT code calculated the response to a field and the vibrations at Γ by perturbation theory in r²SCAN+D3, for the relaxed crystal."], "by_quantity": ["birefringence: r²SCAN+D3, of the electrons alone, at long wavelengths; in size", "refractive index: r²SCAN+D3, of the electrons alone, at long wavelengths"], "in_general": "Perturbation theory gives the electronic permittivity and, except in most magnets, the Born charges. Where it can't take the ground state's functional, another stands in. Harmonic vibrations give the ions' part. Against measurements, r²SCAN's electronic permittivity was typically 5% off (HSE06's 2%), at worst 31% high or 66% low, and the top frequency 3%. Across 120 crystals, r²SCAN's static permittivity was typically 4% off below 20, and 21% above. Our DFT code gives the electrons' response and force constants. A repeat uses VASP. Our own scripts take slopes where runs give only forces or Berry phases, impose symmetry and sum rules, find the modes, and apply Gonze and Lee's formulas.", "caveats": ["Our PAW files hold the 4f electrons of Nd in the core, as those of a trivalent ion, so its 4f moments and levels are left out unless a method treats that shell by name."]}, "notes": ["Our DFT code calculated the response to a field and the vibrations at Γ by perturbation theory in r²SCAN+D3, for the relaxed crystal."], "values": {"electronic_permittivity": 4.25, "static_permittivity": 22.5, "refractive_index": 2.061, "birefringence": 0.027, "lowest_optical_vibration_at_Γ_in_cm⁻¹": 56, "highest_vibration_at_Γ_without_the_longitudinal_shift_in_cm⁻¹": 785, "highest_vibration_at_Γ_with_the_longitudinal_shift_in_cm⁻¹": 785}, "structure": {"cell": {"a": 5.318, "c": 12.874}, "sites": [["Nd", "6a", 0, 0, 0.25], ["Al", "6b", 0, 0, 0], ["O", "18e", 0.4524, 0, 0.25]], "relaxed_in": "r²SCAN+D3", "starting_structure": "a calculated one from the Materials Project"}, "notes_on_the_results": {"notes": ["Electronic permittivity ε∞, with the ions held: 4.28 in the plane of a and b and 4.17 along c, with a mean of 4.25. Well below the gap and above the vibrations, the mean gives a refractive index of 2.061, and the birefringence is 0.027, with the lower index for a field along c.", "Born charges in e, as means over directions: Nd +4.22, Al +2.95, O −2.39.", "Static permittivity, with the ions free and the cell held: 19.5 in the plane of a and b and 28.7 along c, with a mean of 22.5. Of the 18.3 that the ions add to the mean, 6.88 comes from the vibration at 204 cm⁻¹ (kinetic energy 53% O, 31% Nd and 16% Al), 6.87 from that at 157 cm⁻¹ (55% O, 33% Nd and 12% Al) and 2.97 from that at 444 cm⁻¹ (60% Al and 39% O). The polar vibrations' mean frequency, weighted by what each adds and taken over inverse squares, is 198 cm⁻¹.", "Optical vibrations at Γ, without the longitudinal shift, run from 56 to 785 cm⁻¹, and number 27. The lowest one's kinetic energy is 85% O and 15% Nd, and the highest one's 100% O. With the field that a long polar wave brings, the polar vibrations reach 763 cm⁻¹ at most, so the highest frequency is still the 785 of one that isn't polar."]}, "run_times": {"this_calculation": ["Our DFT code, r²SCAN+D3 DFPT Γ-point phonons, permittivity and Born charges with their ground state (10 atoms, 108 k-points, 144-point k-mesh for the field's response in a reduced basis): 43 s on 16 vCPUs (AMD EPYC)."]}}